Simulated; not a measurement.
{"formula": "Mg2Ir5ZnP2", "space_group": "P4/mbm", "property": "orbital make-up of the electronic states", "method": {"name": "r²SCAN, with Löwdin's projections of the states", "program": "our DFT code", "known_error": "In our tests on 61 crystals, our DFT code and VASP agreed within 0.05 eV on a centre and 1 point on a share nine times in ten, but another choice of orbitals often changes a share by 10 to 60% of itself, and typically moves a centre by 0.1 eV, or by 0.3 for an early metal's d and 0.7 for a metal's p."}, "notes": ["Our DFT code projects the states on free atoms' orbitals, made orthogonal by Löwdin's method, and our own script averages over energy, so counts and shares are approximate.", "A shell's centre is the mean energy of the middle 80% of its filled states, over all its element's atoms, and its marks are the means around their 10% and 90% points. Its count includes its share of the bonds, so a formally empty shell has one too.", "In our tests against measurement (in arXiv:1505.05245 and arXiv:2007.11150), r²SCAN put the d states of Zn and Cd 1.6 to 3.2 eV too high.", "Energies are from the Fermi level, and states are counted down to −12 eV, or −17 for Zn 3d and P 3p. A shell may have gaps between its marks, so its centre is a mean and needn't be a level. Weight in a distant band can pull a mark far out, and the centre too.", "Densities of states are of both spins, and are converged to about 5%, except beside narrow peaks and in dips. Those at the Fermi level are averaged over about 0.1 eV, so beside a steep edge they take in its tail.", "The rest of the states lies in shells that aren't named, such as most elements' outer s, or in no orbital, as between the atoms. Most metals' empty p shells aren't projected on, so their neighbours' counts and shares take in part of that weight.", "These states are calculated without spin–orbit coupling, which would split Ir 5d."], "values": {"filled_shells": {"Ir 5d": {"electrons_per_atom": 8.2, "centre_eV": -3.35, "lower_mark_eV": -6.5, "upper_mark_eV": -1.2}, "Zn 3d": {"electrons_per_atom": 9.9, "centre_eV": -7.52, "lower_mark_eV": -7.9, "upper_mark_eV": -6.7}, "P 3p": {"electrons_per_atom": 3.5, "centre_eV": -6.79, "lower_mark_eV": -8.8, "upper_mark_eV": -2.7}}, "states_at_the_fermi_level_per_eV_per_atom": 0.26, "mean_states_per_eV_per_atom_in_ranges_from_the_fermi_level": {"−1.5 to 0 eV": 0.5, "−0.3 to 0 eV": 0.19, "0 to 0.3 eV": 0.28, "0 to 1.5 eV": 0.36}, "shares_at_the_fermi_level_percent": {"Ir 5d": 52, "P 3p": 10, "Zn 3d": 1, "the rest": 37}, "states_at_the_fermi_level_per_eV_per_atom_of_its_element": {"Ir 5d": 0.27, "Zn 3d": 0.015, "P 3p": 0.13}}, "structure": {"cell": {"a": 9.296, "c": 3.346}, "sites": [["Mg", "4g", 0.1716, 0.6716, 0], ["Ir", "2c", 0, 0.5, 0.5], ["Ir", "8j", 0.0727, 0.2079, 0.5], ["Zn", "2a", 0, 0, 0], ["P", "4g", 0.3692, 0.8692, 0]], "relaxed_in": "r²SCAN", "starting_structure": "a calculated one from the Alexandria database"}, "ground_state": {"method": "r²SCAN", "program": "our DFT code", "energy_above_hull_meV_per_atom": 10, "magnetic_order": "none"}, "notes_on_the_results": {"notes": ["Within 1.5 eV of the Fermi level the density of states, per eV and atom and averaged over about 0.1 eV, is highest (0.97) at −1.15 eV. Within 1.5 eV of the Fermi level it is lowest (0.17) at −0.20 eV."]}, "run_times": {"this_property": ["Our DFT code, r²SCAN single point with density of states (20 atoms, 176 k-points, 980-point k-mesh for the density of states): 30 s on 16 vCPUs (AMD EPYC)."]}}